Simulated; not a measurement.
{"formula": "Mg2WMoN4", "space_group": "P-6m2", "property": "relaxed structure and formation energy", "method": {"name": "r²SCAN", "program": "dft", "known_error": "On compounds other than oxides and halides in our tests, it missed measured formation enthalpies by 0.06 eV per atom and volumes by 1.6% on average. Its competing phases and elements may have used any of our builds. Put on one zero, their energies agreed within 0.13 meV per atom in nine of ten, but about one magnetic run in fifty ended in another state."}, "notes": ["A learned potential took the relaxation's first steps, and DFT finished it. No distortion of lower symmetry was looked for, except any that an order of spins or orbitals brings, so the crystal may be unstable against one.", "The values with spin–orbit coupling rest on a further run, with no atom moved. All the others leave it out.", "The hull is built from a list of measured and predicted phases of these elements, in the same method. Most of those were relaxed by a learned potential and then loosely by DFT, which in a few left the potential's cell as it was.", "In our tests the cohesive energies of 22 transition metals missed by 0.4 eV per atom on average, and a compound carries its elements' errors in proportion.", "A label such as N1 counts that element's sites, in the structure's order.", "The formation energy is relative to hcp Mg, bcc W, bcc Mo and N₂ molecules.", "Our list of phases has no other structure of this formula, so none was compared."], "caution": "Some of these results are doubtful; see the notes after them.", "values": {"formation_energy_eV_per_atom": -1.071, "energy_above_hull_meV_per_atom": 0, "cohesive_energy_eV_per_atom": 5.59, "band_gap_eV": 0.68, "gap_is_direct": false, "least_direct_gap_eV": 1.72, "density_g_per_cm3": 8.26, "volume_Å3_per_atom": 9.66, "magnetic_order": "none", "formation_energy_with_spin_orbit_eV_per_atom": -1.061, "band_gap_with_spin_orbit_eV": 0.68, "least_direct_gap_with_spin_orbit_eV": 1.65, "dimensions_of_bonding": 3, "is_polar": false, "nearest_neighbours_Å": {"Mo–N": 2.12, "W–N": 2.12, "Mg–N": 2.15}, "neighbours": {"Mg": "6 N at 2.15 Å [MgN₆ octahedron, angles 85 to 95°]", "W": "6 N at 2.12 Å and 6 W at 2.91 Å [WN₆ trigonal prism]", "Mo": "6 N at 2.12 Å and 6 Mo at 2.91 Å [MoN₆ trigonal prism]", "N1": "3 Mo at 2.12 Å and 3 Mg at 2.15 Å", "N2": "3 W at 2.12 Å and 3 Mg at 2.15 Å"}, "shortest_distances_of_other_pairs_Å": {"Mg–Mg": 2.91, "Mg–Mo": 3.12, "Mg–W": 3.13}, "lowest_mixture_of_other_formulas": [{"formula": "MgMoN2", "space_group": "P6_3/mmc", "share_of_atoms": 0.5, "formation_energy_eV_per_atom": -1.066, "structure_is_from": "the Materials Project"}, {"formula": "MgWN2", "space_group": "P6_3/mmc", "share_of_atoms": 0.5, "formation_energy_eV_per_atom": -1.075, "structure_is_by_analogy": true}], "energy_above_that_mixture_meV_per_atom": 0}, "structure": {"cell": {"a": 2.909, "c": 10.546}, "sites": [["Mg", "2g", 0, 0, 0.2505], ["W", "1c", "1/3", "2/3", 0], ["Mo", "1f", "2/3", "1/3", 0.5], ["N", "2h", "1/3", "2/3", 0.3777], ["N", "2i", "2/3", "1/3", 0.1231]], "relaxed_in": "r²SCAN", "before_relaxation": {"source": "a calculated one from the Open Quantum Materials Database", "space_group": "P-6m2", "cell": {"a": 2.919, "c": 10.547}, "sites": [["Mg", "2g", 0, 0, 0.2502], ["W", "1c", "1/3", "2/3", 0], ["Mo", "1f", "2/3", "1/3", 0.5], ["N", "2h", "1/3", "2/3", 0.3766], ["N", "2i", "2/3", "1/3", 0.1236]]}}, "notes_on_the_results": {"notes": ["With a gap as narrow as this crystal's, r²SCAN can put the wrong valley lowest, as it does in Ge.", "Through its 6 N, Mg shares edges with 6 Mg, 3 W and 3 Mo, and corners with 3 W and 3 Mo. Through its 6 N, W shares edges with 6 Mg and 6 W, and corners with 6 Mg. Through its 6 N, Mo shares edges with 6 Mg and 6 Mo, and corners with 6 Mg.", "No moments survive from a start with parallel spins.", "The band gap is indirect, from Γ to K. The least direct gap lies at Γ.", "At its size, the gap in r²SCAN is typically 20 to 40% too narrow, by our tests, and can be under half the real one."]}, "run_times": {"relaxation_and_ground_state": ["The learned potential PET-MAD, first guess at the structure, which DFT may not use (8 atoms): 10 s on 4 vCPUs (AMD EPYC).", "r²SCAN single point, 4 runs (8 atoms): from 5 s (243 k-points) to 10 s (784 k-points) on 4 vCPUs (AMD EPYC), summing to 31 s.", "r²SCAN relaxation (8 atoms, 300 k-points, 6 steps): 10 s on 4 vCPUs (AMD EPYC).", "r²SCAN single point with band energies, 2 runs (8 atoms, 363 k-points): 7 s (bands at 6 k-points) and 13 s (bands at 126 k-points) on 4 vCPUs (AMD EPYC).", "r²SCAN+SOC single point with band energies (8 atoms, 243 k-points, bands at 11 k-points): 11 s on 4 vCPUs (AMD EPYC).", "Together these used 5.5 vCPU-minutes."]}}